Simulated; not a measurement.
{"formula": "Ba3Ca", "space_group": "Immm", "property": "magnetic ground state among collinear orders", "method": {"name": "r²SCAN", "program": "dft", "known_error": "On metals with no moment on V to Ni or in an f shell in our tests, it told rightly whether a magnet has a net moment or is an antiferromagnet in 4 of 7, gave moments to 7 of 18 that have no magnetic order, and made weak magnets' moments several times too large. Its competing phases and elements may have used any of our builds. Put on one zero, their energies agreed within 0.13 meV per atom in nine of ten, but about one magnetic run in fifty ended in another state."}, "notes": ["The moments are spins alone, and a site's is that within a sphere whose radius is about 0.4 of its atom's shortest bond.", "A label such as Ba2 counts that element's sites, in the structure's order."], "caution": "Some of these results are doubtful; see the notes after them.", "structure": {"cell": {"a": 4.91, "b": 6.953, "c": 14.089}, "sites": [["Ba", "2a", 0, 0, 0], ["Ba", "4j", 0.5, 0, 0.2638], ["Ca", "2c", 0.5, 0.5, 0]], "relaxed_in": "r²SCAN", "starting_structure": "a calculated one from the Alexandria database"}, "values": {"magnetic_order": "antiferromagnetic", "kind_of_order_is_decided_in_this_method": false, "net_moment_μB_per_formula_unit": 0.0}, "ground_state": {"method": "r²SCAN", "program": "dft", "energy_above_hull_meV_per_atom": 1}, "notes_on_the_results": {"notes": ["By their coarse meshes of k-points, the list's energies can be several meV off.", "The magnetic order is undecided, since the lowest states are too close to rank with confidence. The values are for one of them. Spins are parallel out to 4.14 Å, and opposed in half of the Ba2–Ba2 pairs at 4.27 Å and in none at 4.91 Å. The spins form (011) layers 1.5 to 3.3 Å apart, three up and three down. Only some starts reach its moments, and DFT often gives such a metal moments that the real one lacks, so this one's may not be real.", "This is the lowest state found from six collinear starts. The list's distances and energies, per magnetic atom, are from rougher runs with fewer k-points, on the structure to which parallel spins first relaxed. With the two compared states relaxed and with the full k-points, this state lies 3.9 meV per magnetic atom below the state with weak moments. The list leaves out further states, from −4.9 up. The atoms that count as magnetic here are 2/3 of the Ba and all of the Ca.", "In its magnetic order, a distortion strains the crystal by up to 0.8%, which is averaged out in the structure that is given.", "The list's differences are far larger than the final runs', so its states probably have other fillings of the orbitals, and those differences aren't couplings of the spins."]}}